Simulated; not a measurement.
{"formula": "Li2PbNiO4", "space_group": "Imma", "property": "Bader charges", "method": {"name": "r²SCAN+U (U = 2.4 eV on Ni), with Bader's analysis of the density", "program": "our DFT code", "known_error": "In our tests on over 100 crystals, our DFT code's and VASP's mean charges of an element differed by 0.01 e in the median, and by about 0.3 e at most, in perchlorates, where our DFT code's match a calculation with all the electrons."}, "notes": ["A Bader charge is not an oxidation state: in a salt it's usually smaller, and in an alloy it also counts how the atoms share the space.", "Our own script averages the atoms' charges, and gives any maximum of the density on a bond between two like atoms of a non-metal or metalloid to those atoms.", "The values leave out spin–orbit coupling.", "The remaining notes are on the crystal's structure and ground state.", "In our tests on oxides of divalent Mn or Ni, the gap in r²SCAN with a U was mostly too narrow, by up to 1.8 eV.", "r²SCAN+U can choose the wrong magnetic order, or give one to a crystal that really has none."], "values": {"mean_charges_e": {"Li": 0.91, "Pb": 2.03, "Ni": 1.28, "O": -1.28}, "mean_basin_volumes_Å3": {"Li": 3.2, "Pb": 13.1, "Ni": 8.9, "O": 13.7}}, "structure": {"cell": {"a": 6.148, "b": 6.377, "c": 8.517}, "sites": [["Li", "4a", 0, 0, 0], ["Li", "4c", 0.25, 0.25, 0.25], ["Pb", "4b", 0, 0, 0.5], ["Ni", "4d", 0.25, 0.25, 0.75], ["O", "8h", 0, 0.0202, 0.748], ["O", "8i", 0.2507, 0.25, 0.9989]], "relaxed_in": "r²SCAN+U (U = 2.4 eV on Ni)", "starting_structure": "a calculated one from the Alexandria database"}, "ground_state": {"method": "r²SCAN+U", "program": "our DFT code", "energy_above_hull_meV_per_atom": 20, "magnetic_order": "antiferromagnetic"}, "run_times": {"this_property": ["Our DFT code, r²SCAN+U single point with Bader charges (32 atoms, 108 k-points, spin-polarised): 45 s on 16 vCPUs (Intel Xeon)."]}}